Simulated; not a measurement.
{"formula": "Nb7Se12", "space_group": "C2/m", "property": "magnetic moments under pressure", "method": {"name": "r²SCAN+rVV10, from cells of slightly less and more volume with the shape and atoms relaxed, at 0 K", "program": "dft", "known_error": "In our tests of r²SCAN on three strongly magnetic metals, the net moment's fall with pressure was within 12% of the measured one in two of them, but three times too small in YFe₂, and in 29 crystals whose d ln m/d ln V was 1 or more, another meta-GGA found no magnetic order in half, and typically differed by a factor of two in the rest."}, "notes": ["Its molecules, chains or layers are only weakly bound to one another, so the modulus, and any slope per GPa, is rough.", "The remaining notes are on the crystal's structure and ground state.", "r²SCAN+rVV10 can give a metal moments that are too large, or that the real one lacks, and can choose the wrong order."], "caution": "The crystal's structure or ground state is in some doubt; see the notes after the results.", "structure": {"cell": {"a": 6, "b": 10.391, "c": 13.195, "beta": 98.68}, "sites": [["Nb", "2a", 0, 0, 0], ["Nb", "4i", 0.0837, 0, 0.252], ["Nb", "8j", 0.0841, 0.3334, 0.253], ["Se", "4i", 0.2062, 0, 0.6203], ["Se", "4i", 0.2975, 0, 0.8765], ["Se", "8j", 0.2104, 0.1692, 0.1235], ["Se", "8j", 0.2076, 0.3338, 0.6203]], "relaxed_in": "r²SCAN+rVV10", "starting_structure": "a guess, made by putting other elements into another crystal's structure, and relaxing or resizing it with learned potentials"}, "values": {"log_moment_slope_with_log_volume": 2.41, "hydrostatic_bulk_modulus_GPa": 54.2}, "ground_state": {"method": "r²SCAN+rVV10", "program": "dft", "energy_above_hull_meV_per_atom": 11, "magnetic_order": "antiferromagnetic", "kind_of_order_is_decided_in_this_method": false}, "notes_on_the_results": {"notes": ["With 2% less and more volume (steps of 0.02 in ln V), and the shape and atoms relaxed, in the same magnetic order, the pressure changes by +1.21 and −0.96 GPa, which is a bulk modulus of 54.2 GPa. Each 1% of volume changes a by 0.21%, b by 0.22% and c by 0.56%, and the angles too.", "The integral of the spin density's size, which is 0.11 μB per atom, changes by −5.19% when squeezed and by +4.47% when stretched, so d ln m/d ln V is 2.41.", "The remaining notes are on the crystal's structure and ground state.", "The magnetic order is undecided, since the lowest states are too close to rank with confidence."]}, "run_times": {"this_property": ["r²SCAN+rVV10 relaxation in a fixed cell, 9 runs (38 atoms, 120 k-points, spin-polarised): from 1.9 min (3 steps) to 4.5 min (5 steps) on 16 vCPUs (AMD EPYC), summing to 28 min."]}}